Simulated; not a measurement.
{"material": "F-43m BN(110) on Fm-3m Al(110)", "what": "A dielectric film's permittivity, and the inverse capacitance of its ideal interface, calculated in r²SCAN+rVV10", "check_against_measurements": "The interface capacitance from this method failed its check against measurements, so it is only an ideal, abrupt interface's and shouldn't be taken for a real device's. On six measured capacitors it did worse than guessing, being about 60 m²/F too low for two of amorphous Al₂O₃, for which sapphire stood in, and from 7 too low to 9 too high for the others. The permittivities were far better than guessing, but also missed the bars that were set beforehand: the static one through a few crystals with soft modes, and the electronic one narrowly.", "cell": {"method": "Both lattices are from r²SCAN+rVV10 in VASP, and the electrode is strained to fit the film. This is the pair's smallest fit, whose faces needn't be those that would grow. The learned potential PET-MAD, with D3's dispersion, relaxed 32 placings and chose the endings and how the two lie. r²SCAN+rVV10 in our DFT code then relaxed the stack to 0.01 eV/Å, within any symmetry that it nearly had, and with the electrode's last 3 Å held where that potential left it. The DFT runs have no spin. It wasn't searched for unstable modes, and nothing tests whether the two would react.", "film": {"bulk_lattice_lengths_A": [3.611, 3.611, 3.611], "atoms": 136, "thickness_between_outer_atoms_A": 20.5, "plane_at_the_interface_before_relaxing": "4 B and 4 N"}, "electrode": {"bulk_lattice_lengths_A": [3.978, 3.978, 3.978], "atoms": 21, "thickness_between_outer_atoms_A": 8.5, "plane_at_the_interface_before_relaxing": "3 Al", "strain_in_the_plane": "+4.8% and +4.8%"}, "shortest_distance_across": "2.00 Å, from the electrode's Al to the film's N"}, "definitions": "The permittivity is along the film's normal. For a film of thickness t, 1/C per area is t/(ε ε₀) plus this one interface's inverse capacitance, and a capacitor's other interface adds its own. t counts from where the film would begin if all its atoms had the density of its middle, and each Å by which that plane is moved into the film adds 11.29/ε m²/F. A negative value only means that the film acts thinner than t. The added oxide thickness is the same quantity in Å of SiO₂. The electrode's imperfect screening is included. A small part of that, the Fermi level's rise within its bands, was worked out from its levels outside the program. Here t counts from 0.82 Å above the electrode's highest atom. Our DFT code's own output counts t from the input's dielectric_boundary, midway between the two sides, and lacks that small part, so it prints another value.", "with_relaxed_ions": {"method": "r²SCAN+rVV10, on 5×4 k-points with 0.15 eV of Gaussian smearing. A charged sheet over the film draws in 3×10¹² electrons per cm², and the values come from a straight line through the potential's change in the film. The ions relax in its field, at 0 K, with the film free along its normal and in shear but clamped in its plane. Constant forces cancel those that the first relaxation left.", "program": "Our DFT code (PAW, 500 eV)", "known_error": "The permittivity was a median of 4% from measurements at room temperature, on 39 crystals, but four of the five measured above 30 came out 18 to 110% too high. The inverse capacitance failed its check, and in trials on about 40 stacks a thicker film, a tighter relaxation or an electrode's finer k-mesh moved it by up to 0.8 m²/F, but for one that then fell into another structure.", "errors_from_the_lines_bend_and_any_leak_alone": {"permittivity": 0.03, "inverse_capacitance_m2_per_F": 0.07}, "static_permittivity": 7.14, "inverse_interface_capacitance_m2_per_F": -2.2, "added_oxide_thickness_A": -0.8}, "with_frozen_ions": {"method": "r²SCAN+rVV10, on 5×4 k-points with 0.15 eV of Gaussian smearing. A charged sheet over the film draws in 3×10¹² electrons per cm², and the values come from a straight line through the potential's change in the film. The ions are frozen.", "program": "Our DFT code (PAW, 500 eV)", "known_error": "The permittivity was 5% too high on average, against 36 measured crystals. This inverse capacitance wasn't compared with measurements. A k-mesh twice as fine moved it by up to 0.3 m²/F on ten electrodes. VASP repeated it within 0.5 on five of the six stacks that had a value in both codes.", "errors_from_the_lines_bend_and_any_leak_alone": {"permittivity": 0.02, "inverse_capacitance_m2_per_F": 0.1}, "electronic_permittivity": 4.47, "inverse_interface_capacitance_m2_per_F": -1.0, "added_oxide_thickness_A": -0.3}, "bulk_crystal": {"method": "The dielectric response of the film's bulk crystal in r²SCAN+rVV10, along the film's normal, at 0 K and in a fixed cell", "program": "our DFT code", "known_error": "Against measurements, the electronic value was 5% too high on average (41 crystals). The static one was a median of 5% off (43), but up to 60% too high where a mode is soft, and over three times too high in rutile.", "pressure_at_this_lattice_GPa": -1.2, "static_permittivity": 6.94, "electronic_permittivity": 4.47}, "structure": {"about": "As relaxed above. The first 136 atoms are the film's.", "cell_in_the_plane_A": [[5.106, 0.0], [0.0, 7.221]], "symbols": "B N B N B N B N B N B N B N B N B N B N B N B N B N B N B N B N B N B N B N B N B N B N B N B N B N B N B N B N B N B N B N B N B N B N B N B N B N B N B N B N B N B N B N B N B N B N B N B N B N B N B N B N B N B N B N B N B N B N B N B N B N B N B N B N B N B N B N B N Al Al Al Al Al Al Al Al Al Al Al Al Al Al Al Al Al Al Al Al Al", "positions_A": "5.60 7.13 36.13; 1.77 2.85 36.34; 1.77 1.88 35.12; 5.60 1.01 35.10; 0.49 3.69 33.78; 1.77 2.79 33.79; 1.77 1.90 32.52; 0.49 0.99 32.52; 0.49 3.70 31.24; 1.77 2.80 31.24; 1.77 1.89 29.96; 0.49 0.99 29.96; 0.49 3.70 28.69; 1.77 2.80 28.69; 1.77 1.90 27.41; 0.49 0.99 27.41; 0.49 0.09 26.14; 1.77 2.80 26.14; 1.77 1.90 24.86; 0.49 0.99 24.86; 0.49 3.70 23.59; 1.77 2.80 23.59; 1.77 1.90 22.31; 0.49 0.99 22.31; 0.49 0.09 21.04; 1.77 2.80 21.04; 1.77 1.90 19.76; 0.49 1.00 19.76; 0.49 7.30 18.51; 1.77 2.80 18.48; 1.78 1.90 17.18; 5.60 1.02 17.19; 0.49 7.16 16.16; 1.80 2.83 15.91; 5.60 3.51 36.13; 1.77 6.46 36.34; 1.77 5.49 35.12; 5.60 4.62 35.10; 0.49 7.30 33.78; 1.77 6.40 33.79; 1.77 5.51 32.52; 0.49 4.60 32.52; 0.49 7.31 31.24; 1.77 6.41 31.24; 1.77 5.51 29.96; 0.49 4.60 29.96; 0.49 7.31 28.69; 1.77 6.41 28.69; 1.77 5.51 27.41; 0.49 4.60 27.41; 0.49 3.70 26.14; 1.77 6.41 26.14; 1.77 5.51 24.86; 0.49 4.60 24.86; 0.49 7.31 23.59; 1.77 6.41 23.59; 1.77 5.51 22.31; 0.49 4.60 22.31; 0.49 3.70 21.04; 1.77 6.41 21.04; 1.77 5.51 19.76; 0.49 4.60 19.76; 0.49 3.70 18.47; 1.77 6.41 18.48; 1.76 5.49 17.18; 5.60 4.59 17.20; 5.57 3.65 15.85; 1.77 6.47 15.94; 3.05 7.13 36.13; 4.32 2.85 36.34; 4.32 1.88 35.12; 3.05 1.01 35.10; 3.05 3.69 33.78; 4.32 2.79 33.79; 4.32 1.90 32.52; 3.05 0.99 32.52; 3.05 3.70 31.24; 4.32 2.80 31.24; 4.32 1.89 29.96; 3.05 0.99 29.96; 3.05 3.70 28.69; 4.32 2.80 28.69; 4.32 1.90 27.41; 3.05 0.99 27.41; 3.05 0.09 26.14; 4.32 2.80 26.14; 4.32 1.90 24.86; 3.05 0.99 24.86; 3.05 3.70 23.59; 4.32 2.80 23.59; 4.32 1.90 22.31; 3.05 0.99 22.31; 3.05 0.09 21.04; 4.32 2.80 21.04; 4.32 1.90 19.76; 3.04 0.99 19.76; 3.04 0.09 18.48; 4.32 2.80 18.49; 4.31 1.89 17.20; 3.05 1.00 17.22; 3.07 7.30 15.95; 4.27 2.78 15.94; 3.05 3.51 36.13; 4.32 6.46 36.34; 4.32 5.49 35.12; 3.05 4.62 35.10; 3.05 7.30 33.78; 4.32 6.40 33.79; 4.32 5.51 32.52; 3.05 4.60 32.52; 3.05 7.31 31.24; 4.32 6.41 31.24; 4.32 5.51 29.96; 3.05 4.60 29.96; 3.05 7.31 28.69; 4.32 6.41 28.69; 4.32 5.51 27.41; 3.05 4.60 27.41; 3.05 3.70 26.14; 4.32 6.41 26.14; 4.32 5.51 24.86; 3.05 4.60 24.86; 3.05 7.31 23.59; 4.32 6.41 23.59; 4.32 5.51 22.31; 3.05 4.60 22.31; 3.05 3.70 21.04; 4.32 6.41 21.04; 4.32 5.51 19.76; 3.04 4.61 19.76; 3.04 3.69 18.51; 4.32 6.41 18.49; 4.34 5.50 17.20; 3.05 4.63 17.19; 3.03 3.58 16.13; 4.35 6.42 15.94; 1.74 6.99 6.00; 0.89 2.17 7.20; 3.45 2.18 8.68; 0.94 2.18 9.98; 3.54 2.13 11.48; 0.96 2.07 12.71; 3.10 1.96 14.48; 3.44 2.17 6.00; 2.59 4.58 7.20; 0.05 4.58 8.68; 2.66 4.53 10.08; 5.25 4.52 11.48; 2.66 4.40 12.91; 4.90 5.09 14.37; 0.04 4.58 6.00; 4.30 6.99 7.20; 1.75 6.99 8.68; 4.33 6.97 9.94; 1.89 6.93 11.32; 4.51 7.02 12.63; 1.95 6.82 13.98"}, "run_times": ["structure search with the learned potential PET-MAD and D3 (157 atoms): 454 s on 16 vCPUs (AMD EPYC).", "r²SCAN+rVV10 relaxation of the stack in our DFT code (157 atoms): 179 s on 32 vCPUs (AMD EPYC).", "r²SCAN+rVV10 gating of the stack with frozen ions in our DFT code (157 atoms): 305 s on 16 vCPUs (AMD EPYC).", "r²SCAN+rVV10 gating of the stack with relaxed ions in our DFT code (157 atoms): 780 s on 32 vCPUs (AMD EPYC).", "r²SCAN+rVV10 dielectric response of the bulk crystal in our DFT code (2 atoms): 13 s on 16 vCPUs (AMD EPYC)."]}